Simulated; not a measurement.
{"formula": "FeCo2Ni", "space_group": "P4/mmm", "property": "Bader charges", "method": {"name": "r²SCAN, with Bader's analysis of the density", "program": "our DFT code", "known_error": "In our tests on over 100 crystals, our DFT code's and VASP's mean charges of an element differed by 0.01 e in the median, and by about 0.3 e at most, in perchlorates, where our DFT code's match a calculation with all the electrons."}, "notes": ["A Bader charge is not an oxidation state: in a salt it's usually smaller, and in an alloy it also counts how the atoms share the space.", "Our own script averages the atoms' charges, and gives any maximum of the density on a bond between two like atoms of a non-metal or metalloid to those atoms.", "Electrons between the atoms, as in an electride, count as an atom's unless the density has a maximum there.", "The remaining notes are on the crystal's structure and ground state.", "r²SCAN puts the magnetic metals Cr, Fe and Co too low in energy beside many of their compounds, so one that has been made can seem unstable, most of all where that element is among its competing phases.", "r²SCAN can give a metal moments that are too large, or that the real one lacks, and can choose the wrong order."], "values": {"mean_charges_e": {"Fe": 0.37, "Co": -0.03, "Ni": -0.31}, "mean_basin_volumes_Å3": {"Fe": 10.4, "Co": 11.0, "Ni": 11.4}}, "structure": {"cell": {"a": 3.484, "c": 3.609}, "sites": [["Fe", "1a", 0, 0, 0], ["Co", "2e", 0, 0.5, 0.5], ["Ni", "1c", 0.5, 0.5, 0]], "relaxed_in": "r²SCAN", "starting_structure": "a calculated one from the Alexandria database"}, "ground_state": {"method": "r²SCAN", "program": "our DFT code", "energy_above_hull_meV_per_atom": 66, "magnetic_order": "ferromagnetic"}, "run_times": {"this_property": ["Our DFT code, r²SCAN single point with Bader charges (4 atoms, 4,704 k-points, spin-polarised): 76 s on 4 vCPUs (AMD EPYC)."]}}